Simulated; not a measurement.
{"formula": "Li3Cu2Ge2", "space_group": "R-3m", "property": "orbital make-up of the electronic states", "method": {"name": "r²SCAN, with Löwdin's projections of the states", "program": "our DFT code", "known_error": "In our tests on 61 crystals, our DFT code and VASP agreed within 0.05 eV on a centre and 1 point on a share nine times in ten, but another choice of orbitals often changes a share by 10 to 60% of itself, and typically moves a centre by 0.1 eV, or by 0.3 for an early metal's d and 0.7 for a metal's p."}, "notes": ["Our DFT code projects the states on free atoms' orbitals, made orthogonal by Löwdin's method, and our own script averages over energy, so counts and shares are approximate.", "A shell's centre is the mean energy of the middle 80% of its filled states, over all its element's atoms, and its marks are the means around their 10% and 90% points. Its count includes its share of the bonds, so a formally empty shell has one too.", "Energies are from the Fermi level, and states are counted down to −12 eV, or −17 for Ge 4s and Ge 4p. A shell may have gaps between its marks, so its centre is a mean and needn't be a level. Weight in a distant band can pull a mark far out, and the centre too.", "Densities of states are of both spins, and are converged to about 5%, except beside narrow peaks and in dips. Those at the Fermi level are averaged over about 0.1 eV, so beside a steep edge they take in its tail.", "The rest of the states lies in shells that aren't named, such as most elements' outer s, or in no orbital, as between the atoms. Most metals' empty p shells aren't projected on, so their neighbours' counts and shares take in part of that weight."], "structure": {"cell": {"a": 4.171, "c": 18.777}, "sites": [["Li", "3a", 0, 0, 0], ["Li", "6c", 0, 0, 0.1404], ["Cu", "6c", 0, 0, 0.276], ["Ge", "6c", 0, 0, 0.415]], "relaxed_in": "r²SCAN", "starting_structure": "a calculated one from the Alexandria database"}, "values": {"filled_shells": {"Cu 3d": {"electrons_per_atom": 9.7, "centre_eV": -3.49, "lower_mark_eV": -4.3, "upper_mark_eV": -2.6}, "Ge 4s": {"electrons_per_atom": 1.6, "centre_eV": -8.72, "lower_mark_eV": -10.3, "upper_mark_eV": -3.0}, "Ge 4p": {"electrons_per_atom": 3.6, "centre_eV": -3.0, "lower_mark_eV": -5.2, "upper_mark_eV": -0.7}}, "states_at_the_fermi_level_per_eV_per_atom": 0.23, "mean_states_per_eV_per_atom_in_ranges_from_the_fermi_level": {"−1.5 to 0 eV": 0.27, "−0.3 to 0 eV": 0.22, "0 to 0.3 eV": 0.23, "0 to 1.5 eV": 0.2}, "shares_at_the_fermi_level_percent": {"Ge 4p": 68, "Cu 3d": 14, "Ge 4s": 4, "the rest": 14}, "states_at_the_fermi_level_per_eV_per_atom_of_its_element": {"Cu 3d": 0.12, "Ge 4s": 0.032, "Ge 4p": 0.55}}, "ground_state": {"method": "r²SCAN", "program": "our DFT code", "energy_above_hull_meV_per_atom": 7, "magnetic_order": "none"}, "notes_on_the_results": {"notes": ["Within 1.5 eV of the Fermi level the density of states, per eV and atom and averaged over about 0.1 eV, is highest (0.36) at the lower end of that range. Within 1.5 eV of the Fermi level it is lowest (0.15) at the upper end of that range."]}, "run_times": {"this_property": ["Our DFT code, r²SCAN single point with density of states (7 atoms, 10×10×10 k-mesh, 19×19×19 k-mesh for the density of states): 9 s on 16 vCPUs (AMD EPYC)."]}}